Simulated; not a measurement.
{"formula": "VCr2Rh9", "space_group": "P4/mmm", "property": "altermagnetism and spin splitting", "method": {"name": "r²SCAN", "program": "dft", "known_error": "Its classing of a given order agreed with a second analysis for all 137 antiferromagnets in our tests, so it is as sure as the calculated order and structure."}, "notes": ["The remaining notes are on the crystal's structure and ground state.", "r²SCAN puts the magnetic metals Cr, Fe and Co too low in energy beside many of their compounds, so one that has been made can seem unstable, most of all where that element is among its competing phases.", "r²SCAN can give a metal moments that are too large, or that the real one lacks, and can choose the wrong order."], "values": {"is_altermagnet": false, "largest_spin_moment_within_a_sphere_μB": 2.86}, "structure": {"cell": {"a": 3.787, "c": 11.352}, "sites": [["V", "1a", 0, 0, 0], ["Cr", "2g", 0, 0, 0.3353], ["Rh", "1c", 0.5, 0.5, 0], ["Rh", "2e", 0, 0.5, 0.5], ["Rh", "2h", 0.5, 0.5, 0.3322], ["Rh", "4i", 0, 0.5, 0.1635]], "relaxed_in": "r²SCAN", "starting_structure": "a calculated one from the Alexandria database"}, "ground_state": {"method": "r²SCAN", "program": "dft", "energy_above_hull_meV_per_atom": 10, "magnetic_order": "antiferromagnetic"}, "notes_on_the_results": {"notes": ["In the calculated order, spins are opposed in all of the Cr–Cr pairs at 3.74 Å and in all at 3.79 Å. The real crystal's pattern can be another.", "It isn't an altermagnet, since a translation takes one spin's atoms to the other's, which makes the two spins' bands the same at every k-point. None of the orders that were searched is one."]}}